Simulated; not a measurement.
{"formula": "NiCu3Ga2", "space_group": "C2/m", "property": "relaxed structure and formation energy", "method": {"name": "r²SCAN", "program": "dft", "known_error": "On alloys and other crystals with few anions or none in our tests, it missed measured formation enthalpies by 0.05 eV per atom and volumes by 1.5% on average. Its competing phases and elements may have used any of our builds. Put on one zero, their energies agreed within 0.13 meV per atom in nine of ten, but about one magnetic run in fifty ended in another state."}, "notes": ["A learned potential took the relaxation's first steps, and DFT finished it. No distortion of lower symmetry was looked for, except any that an order of spins or orbitals brings, so the crystal may be unstable against one.", "The hull is built from a list of measured and predicted phases of these elements, in the same method. Most of those were relaxed by a learned potential and then loosely by DFT, which in a few left the potential's cell as it was.", "In our tests the cohesive energies of 22 transition metals missed by 0.4 eV per atom on average, and a compound carries its elements' errors in proportion.", "The states at the Fermi level are averaged over about 0.1 eV.", "A label such as Cu1 counts that element's sites, in the structure's order.", "The formation energy is relative to ferromagnetic fcc Ni, fcc Cu and α-Ga.", "Our list of phases has no other structure of this formula, so none was compared."], "structure": {"cell": {"a": 11.39, "b": 3.48, "c": 8.288, "beta": 115.87}, "sites": [["Ni", "4i", 0.1262, 0, 0.0999], ["Cu", "4i", 0.0451, 0, 0.3781], ["Cu", "4i", 0.2878, 0, 0.621], ["Cu", "4i", 0.3766, 0, 0.3803], ["Ga", "4i", 0.2096, 0, 0.8605], ["Ga", "4i", 0.4813, 0, 0.1423]], "relaxed_in": "r²SCAN", "before_relaxation": {"source": "a calculated one from the Alexandria database", "space_group": "C2/m", "cell": {"a": 11.453, "b": 3.628, "c": 8.232, "beta": 115.87}, "sites": [["Ni", "4i", 0.1265, 0, 0.1028], ["Cu", "4i", 0.045, 0, 0.3777], ["Cu", "4i", 0.2868, 0, 0.6191], ["Cu", "4i", 0.3764, 0, 0.3794], ["Ga", "4i", 0.2099, 0, 0.861], ["Ga", "4i", 0.4809, 0, 0.1439]]}}, "values": {"formation_energy_eV_per_atom": -0.115, "energy_above_hull_meV_per_atom": 100, "cohesive_energy_eV_per_atom": 3.78, "band_gap_eV": 0.0, "states_at_fermi_level_per_eV_per_atom": 0.32, "unenhanced_sommerfeld_coefficient_mJ_per_K2_per_mol_of_atoms": 0.76, "density_g_per_cm3": 8.74, "volume_Å3_per_atom": 12.32, "magnetic_order": "none", "dimensions_of_bonding": 3, "is_polar": false, "nearest_neighbours_Å": {"Ni–Ga": 2.47, "Cu–Ga": 2.48}, "neighbours": {"Ni": "7 Ga (2 at 2.47, 4 at 2.53 and 1 at 2.55 Å), 1 Ni at 2.62 Å and 4 Cu (2 at 2.71, 1 at 2.78 and 1 at 2.83 Å) [cuboctahedron]", "Cu1": "3 Ga (2 at 2.48 and 1 at 2.70 Å), 8 Cu at 2.50 to 2.64 Å and 1 Ni at 2.83 Å [cuboctahedron]", "Cu2": "2 Ga at 2.50 and 2.51 Å, 8 Cu at 2.51 to 2.61 Å and 2 Ni at 2.71 Å [cuboctahedron]", "Cu3": "3 Ga (2 at 2.50 and 1 at 2.71 Å), 8 Cu at 2.50 to 2.64 Å and 1 Ni at 2.78 Å [cuboctahedron]", "Ga1": "3 Ni (2 at 2.47 and 1 at 2.55 Å), 4 Cu (2 at 2.50, 1 at 2.51 and 1 at 2.70 Å) and 5 Ga (2 at 2.71, 2 at 2.78 and 1 at 2.95 Å) [cuboctahedron]", "Ga2": "4 Cu (2 at 2.48, 1 at 2.50 and 1 at 2.71 Å), 4 Ni at 2.53 Å and 4 Ga (1 at 2.57, 2 at 2.78 and 1 at 2.95 Å) [cuboctahedron]"}, "lowest_mixture_of_other_formulas": [{"formula": "Cu5Ga", "space_group": "P-62m", "share_of_atoms": 0.5, "formation_energy_eV_per_atom": -0.075, "structure_is_by_analogy": true}, {"formula": "Ni2Ga3", "space_group": "P-3m1", "share_of_atoms": 0.417, "formation_energy_eV_per_atom": -0.426, "structure_is_from": "the Materials Project"}, {"formula": "Cu", "share_of_atoms": 0.083}], "energy_above_that_mixture_meV_per_atom": 100}, "notes_on_the_results": {"notes": ["No lower state came from starting with parallel or opposed spins."]}, "run_times": {"relaxation_and_ground_state": ["The learned potential PET-OMat, first guess at the structure, which DFT may not use (12 atoms): 9 s on 4 vCPUs (AMD EPYC).", "r²SCAN single point, 4 runs (12 atoms): from 25 s (240 k-points, light settings) to 31 s (81 k-points, spin-polarised) on 4 vCPUs (Intel Xeon), summing to 1.9 min.", "r²SCAN single point, 9 runs: from 10 s (12 atoms, 240 k-points, spin-polarised, light settings) to 50 s (24 atoms, 120 k-points, spin-polarised, light settings) on 16 vCPUs (Intel Xeon), summing to 4.1 min.", "r²SCAN relaxation, 2 runs (12 atoms): 23 s (288 k-points, 5 steps) and 52 s (735 k-points, 6 steps) on 16 vCPUs (Intel Xeon).", "r²SCAN single point with band energies (12 atoms, 288 k-points, bands at 420 k-points): 34 s on 16 vCPUs (Intel Xeon).", "Together these used 1.7 vCPU-hours."]}}